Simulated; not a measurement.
{"formula": "Na3Sr3AlSb4", "space_group": "P6_3mc", "property": "relaxed structure and formation energy", "method": {"name": "r²SCAN+rVV10", "program": "dft"}, "notes": ["A learned potential took the relaxation's first steps, and DFT finished it. No distortion of lower symmetry was looked for, except any that an order of spins or orbitals brings, so the crystal may be unstable against one.", "The values with spin–orbit coupling rest on a further run, with no atom moved. All the others leave it out.", "The hull is built from a list of measured and predicted phases of these elements, in the same method. Most of those were relaxed by a learned potential and then loosely by DFT, which in a few left the potential's cell as it was.", "A label such as Sb1 counts that element's sites, in the structure's order.", "The formation energy is relative to bcc Na, fcc Sr (ferromagnetic in r²SCAN+rVV10, unlike the real metal; the moments lower that metal by about 8 meV per Sr atom), fcc Al and rhombohedral Sb.", "Our list of phases has no other structure of this formula, so none was compared.", "Without spin–orbit coupling, a narrow gap in r²SCAN+rVV10 of a compound of Sb, Te, Hg or Tl can be too wide as well as too narrow.", "With spin–orbit coupling a gap in r²SCAN+rVV10 is usually too narrow, so it needn't be nearer the real one than the gap without."], "structure": {"cell": {"a": 10.159, "c": 7.962}, "sites": [["Na", "6c", 0.1386, 0.8614, 0], ["Sr", "6c", 0.479, 0.521, 0.3299], ["Al", "2b", "1/3", "2/3", 0.7014], ["Sb", "2b", "1/3", "2/3", 0.0487], ["Sb", "6c", 0.1867, 0.8133, 0.6069]], "relaxed_in": "r²SCAN+rVV10", "before_relaxation": {"source": "a guess, made by putting other elements into another crystal's structure, and relaxing or resizing it with learned potentials", "space_group": "P6_3mc", "cell": {"a": 10.211, "c": 7.987}, "sites": [["Na", "6c", 0.1401, 0.8599, 0], ["Sr", "6c", 0.4791, 0.5209, 0.3286], ["Al", "2b", "1/3", "2/3", 0.702], ["Sb", "2b", "1/3", "2/3", 0.0481], ["Sb", "6c", 0.1874, 0.8126, 0.6062]]}}, "values": {"formation_energy_eV_per_atom": -0.92, "energy_above_hull_meV_per_atom": 0, "cohesive_energy_eV_per_atom": 3.12, "band_gap_eV": 0.9, "gap_is_direct": true, "least_direct_gap_eV": 0.9, "density_g_per_cm3": 3.95, "volume_Å3_per_atom": 32.34, "magnetic_order": "none", "formation_energy_with_spin_orbit_eV_per_atom": -0.92, "band_gap_with_spin_orbit_eV": 0.79, "least_direct_gap_with_spin_orbit_eV": 0.79, "dimensions_of_bonding": 3, "is_polar": true, "nearest_neighbours_Å": {"Al–Sb": 2.69, "Na–Sb": 3.07, "Sr–Sb": 3.39}, "neighbours": {"Na": "4 Sb (2 at 3.07, 1 at 3.24 and 1 at 3.45 Å) and 4 Sr (2 at 3.63 and 2 at 4.05 Å)", "Sr": "6 Sb at 3.39 to 3.73 Å, 1 Al at 3.46 Å, 4 Na (2 at 3.63 and 2 at 4.05 Å) and 2 Sr at 4.05 Å [1 more Al at 3.91 Å]", "Al": "4 Sb (3 at 2.69 and 1 at 2.76 Å) and 3 Sr at 3.46 Å", "Sb1": "1 Al at 2.76 Å, 6 Sr (3 at 3.40 and 3 at 3.73 Å) and 3 Na at 3.45 Å", "Sb2": "1 Al at 2.69 Å, 3 Na (2 at 3.07 and 1 at 3.24 Å) and 4 Sr (2 at 3.39 and 2 at 3.49 Å)"}, "lowest_mixture_of_other_formulas": [{"formula": "NaSrSb", "space_group": "P-62m", "share_of_atoms": 0.436, "formation_energy_eV_per_atom": -1.029, "structure_is_by_analogy": true}, {"formula": "Sr3AlSb3", "space_group": "Cmce", "share_of_atoms": 0.297, "formation_energy_eV_per_atom": -1.076, "structure_is_from": "the Materials Project"}, {"formula": "Na7Al2Sb5", "space_group": "P2_1/m", "share_of_atoms": 0.255, "formation_energy_eV_per_atom": -0.508, "structure_is_from": "the Materials Project"}, {"formula": "Al", "share_of_atoms": 0.012}], "energy_above_that_mixture_meV_per_atom": -22}, "notes_on_the_results": {"notes": ["The relaxed crystal is itself among the listed phases, one built by analogy with a form of Na₃Sr₃GaSb₄.", "No moments survive from a start with parallel spins.", "The band gap is direct, at Γ."], "on_the_method": {"known_error": "On compounds with a large volume per atom in our tests, it missed measured formation enthalpies by 0.06 eV per atom and volumes by 1.7% on average. Its competing phases and elements may have used any of our builds. Put on one zero, their energies agreed within 0.13 meV per atom in nine of ten, but about one magnetic run in fifty ended in another state."}}, "run_times": {"relaxation_and_ground_state": ["The learned potential PET-MAD, first guess at the structure, which DFT may not use (22 atoms): 13 s on 4 vCPUs (Intel Xeon).", "r²SCAN+rVV10 single point, 2 runs (22 atoms): 8 s (3×3×3 k-mesh, spin-polarised) and 31 s (80 k-points) on 16 vCPUs.", "r²SCAN+rVV10 single point (22 atoms, 36 k-points): 30 s on 4 vCPUs (Intel Xeon).", "r²SCAN+rVV10 relaxation (22 atoms, 36 k-points, 5 steps): 33 s on 16 vCPUs (Intel Xeon).", "r²SCAN+rVV10 single point with band energies (22 atoms, 36 k-points, bands at 46 k-points): 17 s on 16 vCPUs (AMD EPYC).", "r²SCAN+rVV10 single point with band energies (22 atoms, 36 k-points, bands at 3 k-points): 37 s on 4 vCPUs (Intel Xeon).", "r²SCAN+rVV10+SOC single point with band energies, 2 runs (22 atoms, 36 k-points): 57 s (with a search for the band edges over many further k-points) and 85 s (bands at 9 k-points) on 16 vCPUs (Intel Xeon).", "Together these used 67 vCPU-minutes."]}}